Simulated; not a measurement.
{"formula": "Pt2FeGe", "space_group": "Fmmm", "property": "band gap", "method": {"name": "HSE06, without phonons or spin–orbit coupling", "program": "dft", "known_error": "In our tests HSE06 closed several narrow gaps, of up to 0.3 eV, and an optical one of 0.75 eV. A zero can also be false where the real crystal has a lower symmetry."}, "notes": ["The remaining notes are on the crystal's structure and ground state.", "r²SCAN puts the magnetic metals Cr, Fe and Co too low in energy beside many of their compounds, so one that has been made can seem unstable, most of all where that element is among its competing phases.", "r²SCAN can give a metal moments that are too large, or that the real one lacks, and can choose the wrong order."], "structure": {"cell": {"a": 7.275, "b": 7.724, "c": 8.272}, "sites": [["Pt", "8f", 0.25, 0.25, 0.25], ["Pt", "8h", 0, 0.1956, 0], ["Fe", "8g", 0.3274, 0, 0], ["Ge", "8i", 0, 0, 0.2408]], "relaxed_in": "r²SCAN", "starting_structure": "a calculated one from the Alexandria database"}, "values": {"band_gap_eV": 0.0}, "ground_state": {"method": "r²SCAN", "program": "dft", "energy_above_hull_meV_per_atom": 121, "band_gap_eV": 0.0, "band_gap_with_spin_orbit_eV": 0.0, "magnetic_order": "antiferromagnetic"}, "run_times": {"this_property": ["HSE06 single point with band energies (16 atoms, 64 k-points, bands at 9 k-points, spin-polarised): 2.1 min on 16 vCPUs (AMD EPYC).", "HSE06 single point (16 atoms, 64 k-points, spin-polarised): 86 s on 16 vCPUs (Intel Xeon).", "Together these used 57 vCPU-minutes."]}}